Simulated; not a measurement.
{"formula": "Ni2B", "space_group": "Pnma", "property": "Bader charges", "method": {"name": "r²SCAN, with Bader's analysis of the density", "program": "our DFT code", "known_error": "In our tests on over 100 crystals, our DFT code's and VASP's mean charges of an element differed by 0.01 e in the median, and by about 0.3 e at most, in perchlorates, where our DFT code's match a calculation with all the electrons."}, "notes": ["Sites are numbered by element in the order of the structure's list, and are given only where an element's atoms differ by 0.05 e or more.", "A Bader charge is not an oxidation state: in a salt it's usually smaller, and in an alloy it also counts how the atoms share the space.", "Our own script averages the atoms' charges, and gives any maximum of the density on a bond between two like atoms of a non-metal or metalloid to those atoms.", "Electrons between the atoms, as in an electride, count as an atom's unless the density has a maximum there."], "structure": {"cell": {"a": 5.203, "b": 3.205, "c": 6.234}, "sites": [["Ni", "4c", 0.0266, 0.25, 0.1685], ["Ni", "4c", 0.1476, 0.25, 0.5654], ["B", "4c", 0.2542, 0.25, 0.8774]], "relaxed_in": "r²SCAN", "starting_structure": "a calculated one from the Alexandria database"}, "values": {"mean_charges_e": {"Ni": 0.11, "B": -0.22}, "charges_of_unlike_sites_e": {"Ni1": 0.24, "Ni2": -0.02}, "mean_basin_volumes_Å3": {"Ni": 9.3, "B": 7.3}}, "ground_state": {"method": "r²SCAN", "program": "our DFT code", "energy_above_hull_meV_per_atom": 27, "magnetic_order": "none"}, "notes_on_the_results": {"notes": ["The remaining notes are on the crystal's structure and ground state.", "The crystal lies 27 meV per atom above another structure of this formula, a measured one (COD 1511265) in space group I4/mcm."]}, "run_times": {"this_property": ["Our DFT code, r²SCAN single point with Bader charges (12 atoms, 840 k-points): 62 s on 4 vCPUs (AMD EPYC)."]}}